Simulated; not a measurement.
{"formula": "Am(NO3)(SO4)·3H2O", "space_group": "P2_1/m", "property": "magnetic ground state among collinear orders", "method": {"name": "r²SCAN+rVV10", "program": "dft", "known_error": "On compounds of Ce, Yb and the actinides in our tests, it told rightly whether a magnet has a net moment or is an antiferromagnet in 29 of 41, and gave moments to 30 of 43 that have no magnetic order."}, "notes": ["The moments are spins alone, and a site's is that within a sphere whose radius is about 0.4 of its atom's shortest bond.", "The values with spin–orbit coupling rest on a further run, with no atom moved and the spins started along c. All the others leave it out.", "Nearly all the compounds of Am from which the hull is built are copies of like elements' compounds, so a missing competing phase is likelier than usual.", "A partly filled 5f shell has several states in r²SCAN, and a calculation can end in one that is up to 0.1 eV per atom above the lowest, with another gap and another ranking of the magnetic orders. In our tests against measurement, r²SCAN bound trivalent americium too weakly, by about 0.8 eV for each Am atom, and tetravalent by 0.4. So it can make americium divalent where it really isn't.", "The moments on americium are the spins alone, without the orbital moment. In trivalent americium, the usual kind, the orbital moment cancels the spin, so americium may really have no moment.", "r²SCAN puts the filled 5f levels of americium too high and the empty ones too low, so the real gap may be much wider than r²SCAN's, as it was by 1.5 to 2 eV in our tests of three dioxides.", "With spin–orbit coupling a gap in r²SCAN+rVV10 is usually too narrow, so it needn't be nearer the real one than the gap without."], "caution": "Some of these results are doubtful; see the notes after them.", "structure": {"cell": {"a": 6.074, "b": 6.972, "c": 8.869, "beta": 93.73}, "sites": [["N", "2e", 0.1761, 0.25, 0.0226], ["H", "4f", 0.0289, 0.0497, 0.2722], ["H", "4f", 0.1066, 0.5864, 0.4048], ["H", "4f", 0.2792, 0.6367, 0.0553], ["Am", "2e", 0.3417, 0.25, 0.7119], ["S", "2e", 0.5013, 0.25, 0.3803], ["O", "2e", 0.0798, 0.25, 0.1402], ["O", "2e", 0.2783, 0.25, 0.4409], ["O", "2e", 0.6805, 0.25, 0.8849], ["O", "2e", 0.6592, 0.25, 0.5165], ["O", "4f", 0.0208, 0.0493, 0.6609], ["O", "4f", 0.2259, 0.0958, 0.9581], ["O", "4f", 0.4726, 0.5784, 0.7136]], "relaxed_in": "r²SCAN+rVV10", "starting_structure": "a guess, made by putting other elements into another crystal's structure, with its cell estimated from like compounds, by learned potentials and a fit to DFT's volumes"}, "values": {"magnetic_order": "ferromagnetic", "kind_of_order_is_decided_in_this_method": false, "net_moment_μB_per_formula_unit": 6.0, "magnetisation_T": 0.37, "site_moments_μB": {"Am": 5.5}, "with_spin_orbit": {"sizes_of_spin_moments_μB": {"Am": 5.32}, "net_spin_moment_μB_per_formula_unit": 5.83}, "without_it_on_the_same_k_points": {"sizes_of_spin_moments_μB": {"Am": 5.5}, "net_spin_moment_μB_per_formula_unit": 6.0}, "list_of_orders": [{"order": "spins opposed in none of the Am–Am pairs at 5.56 Å, none at 6.07 Å and all at 6.38 Å", "energy_meV_per_magnetic_atom": 0.0}, {"order": "parallel spins", "energy_meV_per_magnetic_atom": 0}, {"order": "spins opposed in none of the Am–Am pairs at 5.56 Å, all at 6.07 Å and none at 6.38 Å", "energy_meV_per_magnetic_atom": 0.1}, {"order": "spins opposed in none of the Am–Am pairs at 5.56 Å, all at 6.07 Å and all at 6.38 Å", "energy_meV_per_magnetic_atom": 0.1}, {"order": "spins opposed in all of the Am–Am pairs at 5.56 Å, all at 6.07 Å and all at 6.38 Å", "energy_meV_per_magnetic_atom": 0.4}]}, "ground_state": {"method": "r²SCAN+rVV10", "program": "dft", "energy_above_hull_meV_per_atom": 0}, "notes_on_the_results": {"notes": ["By their coarse meshes of k-points, the list's energies can be several meV off.", "The lowest orders that were compared lie within 1 meV per magnetic atom of each other, so in this method the crystal would order only below about 10 K, if at all, unless other pairs of spins couple more strongly.", "The magnetic order is undecided, since the lowest states are too close to rank with confidence. One of them has opposed spins and no net moment, and the values are for another.", "This is the lowest state found from ten collinear starts. The list's distances and energies, per Am, are from rougher runs with fewer k-points, on the structure relaxed from parallel spins. With the full k-points, and relaxed only where that promised a gain, the best other state lies within 0.1 meV per Am of it. The list leaves out further states, from +0.3 up."]}}